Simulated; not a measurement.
{"formula": "Na2NiInF7", "space_group": "Pnma", "property": "altermagnetism and spin splitting", "method": {"name": "r²SCAN+U (U = 2.4 eV on Ni)", "program": "dft", "known_error": "Its classing of a given order agreed with a second analysis for all 137 antiferromagnets in our tests, and r²SCAN overstated the largest splitting by 40% in the one metal that we set against photoemission (Yang et al., arXiv:2405.12575)."}, "notes": ["These values belong to the calculated collinear order, which may well not be the real one, and another order would have others.", "The remaining notes are on the crystal's structure and ground state.", "In our tests on five chlorides and bromides, the gap in r²SCAN with a U was up to 1.5 eV too narrow. We have tested no fluoride, whose gap may be several eV too narrow.", "r²SCAN+U can choose the wrong magnetic order, or give one to a crystal that really has none."], "caution": "Some of these results are doubtful; see the notes after them.", "structure": {"cell": {"a": 10.249, "b": 7.311, "c": 7.458}, "sites": [["Na", "4a", 0, 0, 0], ["Na", "4c", 0.232, 0.25, 0.2542], ["Ni", "4b", 0, 0, 0.5], ["In", "4c", 0.2279, 0.25, 0.7271], ["F", "4c", 0.0742, 0.25, 0.4894], ["F", "4c", 0.1387, 0.25, 0.9781], ["F", "4c", 0.3472, 0.25, 0.5055], ["F", "8d", 0.1325, 0.5528, 0.3119], ["F", "8d", 0.128, 0.509, 0.7022]], "relaxed_in": "r²SCAN+U (U = 2.4 eV on Ni)", "starting_structure": "a calculated one from the Materials Project"}, "values": {"is_altermagnet": true, "largest_spin_moment_within_a_sphere_μB": 1.74, "wave_type": "d", "mean_splitting_in_the_top_1_eV_of_filled_states_eV": 0.005, "mean_splitting_in_the_bottom_1_eV_of_empty_states_eV": 0.019, "largest_splitting_in_those_filled_states_eV": 0.047, "is_clearly_below_other_sorts_of_order": false, "best_other_order_less_best_altermagnet_meV_per_magnetic_atom": 0.2}, "ground_state": {"method": "r²SCAN+U", "program": "dft", "energy_above_hull_meV_per_atom": 0, "magnetic_order": "antiferromagnetic"}, "notes_on_the_results": {"notes": ["In the calculated order, spins are opposed in all of the Ni–Ni pairs at 3.66 Å. The real crystal's pattern can be another.", "It is an altermagnet, of d-wave type. No translation or inversion takes one spin's atoms to the other's, but a twofold screw rotation does. So the two spins' bands are split, with a sign that changes across two surfaces through Γ. Of the orders that were searched, the best that isn't an altermagnet lies within 0.5 meV per Ni of it, which is too close to rank. That compares the best order of each sort on the structure and k-points of the search's rougher runs, and so leaves out what each gains by relaxing. An order that alternates from cell to cell is no altermagnet. For each of the 7 distinct ways to double the cell, the one that is most like this order was also run, with no atom moved from this order's own relaxed structure. The lowest of those, which alternates across the (100) planes, lies within 0.5 meV per Ni of it, which is too close to rank. The energy that is given for the best other order counts the lowest of the doubled cells too.", "The splittings leave out spin–orbit coupling, and are between each band and the same band of the other spin at its k-point. A mean splitting is over a mesh of 251 k-points that is skewed to keep off the planes where symmetry allows no splitting. The largest splitting found in the top 1 eV of the filled states is 0.047 eV, between −0.97 and −0.92 eV from the valence top, at a point near k = (0, 0.25, 0.25). Bands are paired in order of energy, which understates a splitting where they cross. Here k is in the reciprocal axes of the conventional cell."]}, "run_times": {"this_property": ["r²SCAN+U single point with band energies (44 atoms, 72 k-points, bands at 125 k-points, spin-polarised): 99 s on 16 vCPUs (AMD EPYC).", "r²SCAN+U single point, 8 runs (spin-polarised): from 26 s (44 atoms, 32 k-points) to 2.5 min (88 atoms, 16 k-points) on 16 vCPUs, summing to 6.7 min.", "Together these used 2.2 vCPU-hours."]}}